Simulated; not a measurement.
{"formula": "Sn(SO3)2", "space_group": "P2_1/c", "property": "point defect", "of": {"defect": "interstitial H"}, "method": {"name": "HSE06 supercell at one k-point, with the atoms held where r²SCAN left them after a search in PBEsol, and corrected for its size", "program": "VASP 6.6.1, with our DFT code for the band gap and the permittivities, and pydefect 0.10.1 for the correction", "known_error": "Hydrogen's levels were 0.09 eV from measured ones on average in eight semiconductors, though in wide gaps it came out deep where a shallow state is also seen."}, "notes": ["Charges from +1 to −1 were calculated, in a supercell of 72 atoms whose images lie 10.0 Å apart. There, at one mean-value k-point, away from Γ, VASP relaxed eleven defect structures with PBEsol, and then, with r²SCAN, the best at each charge that the defect held. A relaxation stops, often at its first step in the second functional, once it is predicted to gain under 4 meV more in the first or 8 meV in the second, and that gain is counted. One that runs out of steps may have up to 50 meV left. The size correction (after Kumagai and Oba) uses a static permittivity of 5.1 to 9.1 by axis.", "VASP then ran HSE06 on four of the defect's structures and on the perfect cell, with the atoms held. Those are the states that were stable in r²SCAN or might become so, and the hybrid hasn't tested any other charge. The valence-band top is the perfect cell's highest level, moved by r²SCAN's step from its k-point to the true top, and the gap of 4.4 eV is HSE06's by our DFT code. These values leave out spin–orbit coupling, which hardly changes the ground state's gap.", "Only its likeliest places were calculated, so a lower one may have been missed. Only the nearest neighbours are listed, so longer bonds may be left out.", "The remaining notes are on the crystal's structure and ground state.", "The gap in r²SCAN is typically 20 to 30% too narrow, by our tests."], "caution": "Some of these results are doubtful; see the notes after them.", "structure": {"cell": {"a": 4.734, "b": 8.421, "c": 7.083, "beta": 114}, "sites": [["Sn", "2a", 0, 0, 0], ["S", "4e", 0.3432, 0.1589, 0.7092], ["O", "4e", 0.0859, 0.0769, 0.7522], ["O", "4e", 0.2746, 0.1619, 0.2107], ["O", "4e", 0.3693, 0.6511, 0.581]], "relaxed_in": "r²SCAN", "starting_structure": "a guess, made by putting other elements into another crystal's structure, and relaxing or resizing it with learned potentials"}, "values": {"host_band_gap_eV": 4.38, "stable_charges": [1, -1], "transition_levels": [{"charges": "+1/-1", "above_valence_band_eV": 3.04, "below_conduction_band_eV": 1.34}]}, "ground_state": {"method": "r²SCAN", "program": "our DFT code", "energy_above_hull_meV_per_atom": 53, "magnetic_order": "none"}, "notes_on_the_results": {"notes": ["As the Fermi level rises through the gap, the defect's charge goes from +1 to −1. (+1/−1) lies 3.04 eV above the valence-band top and 1.34 eV below the conduction-band bottom. It takes more than one electron at once (negative U), and there the charge 0 lies 0.26 eV higher.", "Counting from the valence-band top, the study from r²SCAN's energies, in the same gap, has (+1/−1) at 3.09 eV.", "At a charge of +1, it has 1 O at 1.06 Å. At a charge of −1, it has 2 O at 1.14 to 1.27 Å, and one O atom has moved 1.2 Å towards it.", "In r²SCAN the lowest state at a charge of −1 came from the proton's own structure, and lies 0.05 eV below the best from the other starting structures. From +1 to that state the H stays bonded to O, and one Sn–O bond lengthens from 2.14 to 2.63 Å.", "HSE06 often makes so wide a gap too narrow, by a few tenths of an eV or, in the widest, by over 2 eV, so levels may lie further from one edge or both than is given, and one just inside the true gap may be missed."]}, "run_times": {"this_property": ["Our DFT code, r²SCAN single point (18 atoms, 40 k-points): 17 s on 4 vCPUs (Intel Xeon).", "Our DFT code, HSE06 single point with band energies (18 atoms, 24 k-points, bands at 2 k-points): 40 s on 16 vCPUs (AMD EPYC).", "Our DFT code, r²SCAN single point with band energies (18 atoms, 72 k-points, bands at 4 k-points): 32 s on 4 vCPUs (Intel Xeon).", "Our DFT code, r²SCAN DFPT Γ-point phonons, permittivity and Born charges with their ground state (18 atoms, 40 k-points, further k-points of its own for the field's response): 29 s on 16 vCPUs (AMD EPYC).", "pydefect, finite-size charge corrections, 15 runs: 2 to 4 s each on 4 vCPUs (AMD EPYC), summing to 45 s.", "Its runs, timed or not, include those on the perfect crystal, and the semilocal search for the defect's structures."]}}